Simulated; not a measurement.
{"formula": "SrAl2Te2Se2", "space_group": "Cccm", "property": "phonon spectrum", "method": {"name": "harmonic phonons by finite displacements in r²SCAN+rVV10", "program": "The DFT code for the forces and phonopy 4.13 for the interpolation, with our own scripts for the force constants and sums", "known_error": "In our tests of r²SCAN on insulators without moments, the highest optical frequency at Γ, without any longitudinal shift, was typically 1.3% from the measured one (91 crystals) and the entropy at 298 K 1.2% (62), with nine in ten within about 6 and 4%, but one soft polar mode was 30% too low."}, "notes": ["The force constants are from frozen waves at 6 distinct wavevectors, on a superlattice that is at least 12 Å across.", "The LO–TO splitting is from Born charges and ε∞ found by perturbation theory with r²SCAN.", "The sums over the modes are given whether or not the crystal survives to each temperature, and leave out anharmonicity and thermal expansion.", "An instability between the calculated wavevectors could be missed, as could a weak one to a uniform strain.", "The Debye temperature is that of a Debye spectrum with the same mean frequency, and can lie far from the usual one, which rests on the sound waves.", "The dispersion's lines are in the reciprocal axes of the conventional cell, and run from Γ up to the wave that doubles the primitive cell. A point with * is interpolated, which is least sure for the lowest branches, and can make a real mode imaginary. At ζ = 0 the longitudinal modes have their shift for that direction.", "Wavevectors q are in the reciprocal axes of the conventional cell. After ≡ comes the shortest equivalent one.", "The values leave out spin–orbit coupling.", "The remaining notes are on the crystal's structure and ground state.", "The gap in r²SCAN+rVV10 is typically 20 to 30% too narrow, by our tests."], "values": {"has_imaginary_modes": false, "highest_frequency_cm-1": 415, "optical_frequencies_at_gamma_cm-1": [27, 37, 41, 51, 70, 71, 72, 78, 79, 90, 93, 97, 98, 98, 99, 100, 109, 111, 111, 127, 137, 139, 150, 150, 155, 192, 193, 263, 264, 296, 296, 299, 300, 329, 330, 364, 385, 398, 407], "frequencies_at_zone_boundary_cm-1": {"q = (0, 0, 1/2)": [16, 16, 25, 25, 48, 48, 49, 49, 69, 69, 83, 83, 91, 91, 96, 96, 98, 98, 104, 104, 112, 112, 134, 134, 153, 153, 153, 153, 192, 192, 263, 263, 296, 296, 300, 300, 329, 329, 385, 385, 402, 402], "q = (1, 0, 0) ≡ (0, 1, 0)": [34, 40, 52, 55, 62, 63, 64, 66, 70, 75, 80, 80, 87, 89, 90, 96, 98, 98, 100, 105, 113, 114, 125, 131, 135, 137, 158, 159, 193, 194, 263, 263, 297, 297, 310, 310, 346, 347, 367, 389, 407, 415], "q = (1/2, 1/2, 0)": [36, 37, 48, 51, 60, 60, 68, 75, 75, 77, 79, 83, 84, 86, 87, 88, 92, 99, 100, 105, 112, 118, 119, 119, 133, 139, 160, 161, 192, 192, 268, 273, 298, 298, 317, 321, 358, 362, 377, 378, 389, 395], "q = (1/2, 1/2, 1/2)": [43, 47, 50, 52, 57, 60, 64, 66, 68, 81, 81, 84, 84, 86, 90, 91, 92, 97, 98, 105, 114, 116, 119, 119, 133, 140, 160, 162, 191, 192, 268, 273, 298, 298, 317, 321, 358, 362, 379, 380, 387, 391], "q = (1, 0, 1/2) ≡ (0, 1, 1/2)": [47, 47, 48, 48, 61, 61, 66, 66, 72, 72, 83, 83, 86, 86, 88, 88, 101, 101, 106, 106, 108, 108, 132, 132, 133, 133, 159, 159, 194, 194, 263, 263, 297, 297, 310, 310, 346, 346, 380, 380, 411, 411]}, "dispersion_cm-1": {"(ζ, 0, 0)": {"ζ = 0": [0, 0, 0, 30, 37, 41, 51, 71, 71, 72, 78, 84, 90, 93, 97, 98, 98, 99, 100, 109, 111, 113, 127, 137, 139, 150, 150, 155, 192, 193, 263, 264, 296, 296, 299, 310, 329, 364, 375, 385, 398, 407], "ζ = 1/2*": [36, 38, 50, 53, 54, 62, 68, 75, 76, 76, 79, 80, 82, 85, 86, 91, 92, 98, 100, 110, 111, 117, 118, 119, 133, 139, 161, 161, 191, 192, 268, 272, 298, 298, 319, 319, 359, 360, 376, 379, 389, 397], "ζ = 1": [34, 40, 52, 55, 62, 63, 64, 66, 70, 75, 80, 80, 87, 89, 90, 96, 98, 98, 100, 105, 113, 114, 125, 131, 135, 137, 158, 159, 193, 194, 263, 263, 297, 297, 310, 310, 346, 347, 367, 389, 407, 415]}, "(0, ζ, 0)": {"ζ = 0": [0, 0, 0, 27, 37, 44, 51, 71, 71, 78, 79, 86, 90, 93, 97, 98, 98, 99, 100, 109, 111, 120, 127, 137, 139, 150, 150, 156, 192, 193, 263, 264, 296, 296, 301, 310, 330, 347, 364, 385, 398, 407], "ζ = 1/2*": [20, 32, 40, 45, 49, 50, 54, 66, 76, 77, 81, 81, 88, 90, 93, 96, 99, 100, 101, 109, 112, 114, 126, 134, 138, 141, 155, 157, 192, 194, 263, 263, 296, 297, 307, 310, 338, 346, 365, 387, 402, 411], "ζ = 1": [34, 40, 52, 55, 62, 63, 64, 66, 70, 75, 80, 80, 87, 89, 90, 96, 98, 98, 100, 105, 113, 114, 125, 131, 135, 137, 158, 159, 193, 194, 263, 263, 297, 297, 310, 310, 346, 347, 367, 389, 407, 415]}, "(0, 0, ζ)": {"ζ = 0": [0, 0, 0, 27, 37, 41, 51, 71, 71, 72, 78, 79, 92, 93, 97, 98, 98, 99, 100, 109, 111, 111, 127, 137, 150, 150, 155, 157, 192, 193, 263, 264, 296, 296, 299, 301, 329, 330, 384, 385, 398, 407], "ζ = 1/4*": [8, 13, 24, 26, 34, 44, 51, 65, 69, 70, 81, 81, 92, 92, 97, 97, 98, 98, 101, 107, 111, 111, 130, 136, 150, 151, 154, 156, 192, 193, 263, 264, 296, 296, 299, 300, 329, 329, 384, 385, 399, 406], "ζ = 1/2": [16, 16, 25, 25, 48, 48, 49, 49, 69, 69, 83, 83, 91, 91, 96, 96, 98, 98, 104, 104, 112, 112, 134, 134, 153, 153, 153, 153, 192, 192, 263, 263, 296, 296, 300, 300, 329, 329, 385, 385, 402, 402]}}, "density_of_states": {"bin_width_cm-1": 25, "percent_of_modes": [1, 9, 12, 20, 13, 7, 5, 5, 0, 0, 5, 5, 5, 3, 3, 6, 2]}, "mean_frequency_cm-1": 165, "mean_frequency_by_element_cm-1": {"Sr": 87, "Al": 298, "Te": 105, "Se": 132}, "debye_temperature_of_the_mean_frequency_K": 317, "widest_gap_cm-1": 69, "branch_groups": [{"branches": 28, "range_cm-1": [0, 163], "kinetic_energy_percent": {"Te": 40, "Se": 33, "Sr": 21}}, {"branches": 2, "range_cm-1": [191, 194], "kinetic_energy_percent": {"Se": 85, "Te": 10}}, {"branches": 2, "range_cm-1": [263, 273], "kinetic_energy_percent": {"Al": 87, "Te": 12}}, {"branches": 10, "range_cm-1": [296, 415], "kinetic_energy_percent": {"Al": 85, "Se": 11}}], "zero_point_energy_meV_per_atom": 30.7, "vibrational_free_energy_meV_per_atom": {"50 K": 30, "100 K": 24, "200 K": 0, "298 K": -34, "600 K": -181, "1000 K": -435}, "vibrational_entropy_J_per_K_mol_atoms": {"50 K": 6.3, "100 K": 15.5, "200 K": 28.8, "298 K": 37.7, "600 K": 54.5, "1000 K": 67.1}, "isochoric_heat_capacity_J_per_K_mol_atoms": {"50 K": 10.0, "100 K": 16.4, "200 K": 21.5, "298 K": 23.2, "600 K": 24.5, "1000 K": 24.8}, "isochoric_specific_heat_at_298_K_J_per_g_K": 0.293, "mean_on_site_force_constant_N_per_m": {"Sr": 47, "Al": 157, "Te": 111, "Se": 112}, "rms_displacement_along_one_axis_at_298_K_Å": {"Sr": 0.144, "Al": 0.112, "Te": 0.113, "Se": 0.118}, "rms_displacement_along_one_axis_at_0_K_Å": {"Sr": 0.052, "Al": 0.054, "Te": 0.041, "Se": 0.047}, "rms_displacement_by_axis_at_298_K_Å": {"Sr": {"a": 0.162, "b": 0.153, "c": 0.113}, "Al": {"a": 0.093, "b": 0.12, "c": 0.122}, "Te": {"a": 0.101, "b": 0.107, "c": 0.13}, "Se": {"a": 0.11, "b": 0.134, "c": 0.106}}}, "structure": {"cell": {"a": 6.496, "b": 11.502, "c": 11.281}, "sites": [["Sr", "4a", 0, 0, 0.25], ["Al", "8l", 0.0169, 0.2553, 0], ["Te", "8l", 0.2449, 0.9217, 0], ["Se", "8k", 0.25, 0.25, 0.1651]], "relaxed_in": "r²SCAN+rVV10", "starting_structure": "a calculated one, made by putting other elements into a structure from the Materials Project or the Crystallography Open Database and relaxing it with the learned potential PET-OMat"}, "ground_state": {"method": "r²SCAN+rVV10", "program": "dft", "energy_above_hull_meV_per_atom": 27, "magnetic_order": "none"}, "notes_on_the_results": {"notes": ["The optical frequencies at Γ are without the shift of the longitudinal modes, which takes none above the highest.", "The zone's boundary is listed only where a wave doubles the cell. The softest mode there has 47% of its kinetic energy on Te, 25% on Se and 18% on Sr, and moves the atoms mostly along b."]}, "run_times": {"this_property": ["r²SCAN+rVV10 single point, 58 runs: from 14 s (14 atoms, 64 k-points) to 48 s (28 atoms, 32 k-points) on 16 vCPUs (AMD EPYC), summing to 27 min.", "r²SCAN DFPT permittivity and Born charges with their ground state (14 atoms, 48 k-points, further k-points of its own for the field's response): 41 s on 16 vCPUs (AMD EPYC).", "phonopy, phonon spectrum and thermal properties from given force constants (14 atoms): 5 s on 4 vCPUs (Intel Xeon).", "phonopy, phonon density of states from given force constants (14 atoms): 3 s on 4 vCPUs (Intel Xeon).", "phonopy, phonon dispersion from given force constants (14 atoms): 1 s on 4 vCPUs (Intel Xeon).", "Together these used 7.3 vCPU-hours."]}}